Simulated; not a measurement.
{"formula": "SrSc2In3", "space_group": "P4/mmm", "property": "relaxed structure and formation energy", "method": {"name": "r²SCAN", "program": "dft", "known_error": "On alloys and other crystals with few anions or none in our tests, it missed measured formation enthalpies by 0.05 eV per atom and volumes by 1.5% on average. Its competing phases and elements may have used any of our builds. Put on one zero, their energies agreed within 0.13 meV per atom in nine of ten, but about one magnetic run in fifty ended in another state."}, "notes": ["A learned potential took the relaxation's first steps, and DFT finished it. No distortion of lower symmetry was looked for, except any that an order of spins or orbitals brings, so the crystal may be unstable against one.", "The hull is built from a list of measured and predicted phases of these elements, in the same method. Most of those were relaxed by a learned potential and then loosely by DFT, which in a few left the potential's cell as it was.", "In our tests the cohesive energies of 22 transition metals missed by 0.4 eV per atom on average, and a compound carries its elements' errors in proportion.", "The states at the Fermi level are averaged over about 0.1 eV.", "A label such as In1 counts that element's sites, in the structure's order.", "The formation energy is relative to fcc Sr (ferromagnetic in r²SCAN, unlike the real metal; the moments lower that metal by about 8 meV per Sr atom), hcp Sc (ferromagnetic in r²SCAN, unlike the real metal; the moments lower that metal by about 40 meV per Sc atom) and tetragonal In.", "Our list of phases has no other structure of this formula, so none was compared."], "structure": {"cell": {"a": 3.679, "c": 11.318}, "sites": [["Sr", "1a", 0, 0, 0], ["Sc", "2g", 0, 0, 0.3503], ["In", "1d", 0.5, 0.5, 0.5], ["In", "2h", 0.5, 0.5, 0.2039]], "relaxed_in": "r²SCAN", "before_relaxation": {"source": "a calculated one from the Alexandria database", "space_group": "P4/mmm", "cell": {"a": 3.676, "c": 11.449}, "sites": [["Sr", "1a", 0, 0, 0], ["Sc", "2g", 0, 0, 0.3505], ["In", "1d", 0.5, 0.5, 0.5], ["In", "2h", 0.5, 0.5, 0.2021]]}}, "values": {"formation_energy_eV_per_atom": -0.505, "energy_above_hull_meV_per_atom": 54, "cohesive_energy_eV_per_atom": 3.35, "band_gap_eV": 0.0, "states_at_fermi_level_per_eV_per_atom": 0.65, "unenhanced_sommerfeld_coefficient_mJ_per_K2_per_mol_of_atoms": 1.54, "density_g_per_cm3": 5.66, "volume_Å3_per_atom": 25.53, "magnetic_order": "none", "dimensions_of_bonding": 3, "is_polar": false, "nearest_neighbours_Å": {"Sc–In": 3.08, "Sr–In": 3.48}, "neighbours": {"Sr": "8 In at 3.48 Å and 4 Sr at 3.68 Å", "Sc": "8 In (4 at 3.08 and 4 at 3.10 Å) and 5 Sc (1 at 3.39 and 4 at 3.68 Å)", "In1": "8 Sc at 3.10 Å and 2 In at 3.35 Å", "In2": "4 Sc at 3.08 Å, 5 In (1 at 3.35 and 4 at 3.68 Å) and 4 Sr at 3.48 Å"}, "shortest_distances_of_other_pairs_Å": {"Sr–Sc": 3.96}, "lowest_mixture_of_other_formulas": [{"formula": "ScIn", "space_group": "P4/mmm", "share_of_atoms": 0.667, "formation_energy_eV_per_atom": -0.556, "structure_is_from": "the Materials Project"}, {"formula": "SrIn", "space_group": "Fdd2", "share_of_atoms": 0.333, "formation_energy_eV_per_atom": -0.564, "structure_is_from": "the Materials Project"}], "energy_above_that_mixture_meV_per_atom": 54}, "notes_on_the_results": {"notes": ["No lower state came from starting with parallel or opposed spins."]}, "run_times": {"relaxation_and_ground_state": ["The learned potential PET-MAD, first guess at the structure, which DFT may not use (6 atoms): 13 s on 4 vCPUs (AMD EPYC).", "r²SCAN single point, 13 runs: from 5 s (6 atoms, 196 k-points, light settings) to 21 s (12 atoms, 128 k-points, spin-polarised, light settings) on 4 vCPUs (AMD EPYC), summing to 2.5 min.", "r²SCAN relaxation (6 atoms, 256 k-points, 4 steps): 12 s on 4 vCPUs (AMD EPYC).", "r²SCAN single point with band energies (6 atoms, 288 k-points, bands at 149 k-points): 16 s on 4 vCPUs (AMD EPYC).", "Together these used 13 vCPU-minutes."]}}